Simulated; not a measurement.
{"formula": "TbMo6Se8", "space_group": "R-3", "property": "relaxed structure and formation energy", "method": {"name": "r²SCAN", "program": "our DFT code", "known_error": "On compounds of trivalent lanthanides with 4f in the core in our tests, it missed measured volumes by 1.5% and five formation enthalpies by 0.1 eV per atom on average. Its competing phases and elements may have used any of our builds. Put on one zero, their energies agreed within 0.13 meV per atom in nine of ten, but about one magnetic run in fifty ended in another state."}, "notes": ["A learned potential took the relaxation's first steps, and DFT finished it. No distortion of lower symmetry was looked for, except any that an order of spins or orbitals brings, so the crystal may be unstable against one.", "The hull is built from a list of measured and predicted phases of these elements, in the same method. Most of those were relaxed by a learned potential and then loosely by DFT, which in a few left the potential's cell as it was.", "The states at the Fermi level are averaged over about 0.1 eV.", "A label such as Se1 counts that element's sites, in the structure's order.", "Our list of phases has no other structure of this formula, so none was compared.", "Tb is calculated as trivalent, with its 4f electrons held in the core, so their moment and levels are left out. Its PAW file is pslibrary's, regenerated with an added f projector that was set by agreement with VASP.", "Holding 4f in the core leaves false steps in formation energy from one lanthanide to the next. The energy above the hull mostly cancels these steps. A frozen 4f shell overstates the lanthanides' contraction."], "values": {"formation_energy_eV_per_atom": -0.844, "energy_above_hull_meV_per_atom": 10, "band_gap_eV": 0.0, "states_at_fermi_level_per_eV_per_atom": 0.51, "unenhanced_sommerfeld_coefficient_mJ_per_K2_per_mol_of_atoms": 1.2, "density_g_per_cm3": 7.34, "volume_Å3_per_atom": 20.6, "magnetic_order_without_4f_moments": "none", "dimensions_of_bonding": 3, "is_polar": false, "nearest_neighbours_Å": {"Mo–Se": 2.52, "Tb–Se": 2.81}, "neighbours": {"Tb": "8 Se (2 at 2.81 and 6 at 3.10 Å) [TbSe₈ cube]", "Mo": "5 Se at 2.52 to 2.75 Å and 4 Mo (2 at 2.66 and 2 at 2.69 Å)", "Se1": "3 Mo at 2.52 Å and 1 Tb at 2.81 Å", "Se2": "4 Mo at 2.58 to 2.75 Å and 1 Tb at 3.10 Å"}, "lowest_mixture_of_other_formulas": [{"formula": "MoSe2", "space_group": "R3m", "share_of_atoms": 0.65, "formation_energy_eV_per_atom": -0.749, "structure_is_from": "the Materials Project"}, {"formula": "Mo", "share_of_atoms": 0.183}, {"formula": "Tb2Se3", "space_group": "Fddd", "share_of_atoms": 0.167, "formation_energy_eV_per_atom": -2.201, "structure_is_by_analogy": true}], "energy_above_that_mixture_meV_per_atom": 10}, "measured": ["Measured: band gap 0 eV (Chevrel phase, a metal, no gap)."], "structure": {"cell": {"a": 9.507, "c": 11.843}, "sites": [["Tb", "3a", 0, 0, 0], ["Mo", "18f", 0.0172, 0.1693, 0.4065], ["Se", "6c", 0, 0, 0.2375], ["Se", "18f", 0.0053, 0.627, 0.7487]], "relaxed_in": "r²SCAN", "before_relaxation": {"source": "a calculated one from the Materials Project", "space_group": "R-3", "cell": {"a": 9.522, "c": 11.918}, "sites": [["Tb", "3a", 0, 0, 0], ["Mo", "18f", 0.0173, 0.1713, 0.4055], ["Se", "6c", 0, 0, 0.2372], ["Se", "18f", 0.0064, 0.6281, 0.7499]]}}, "notes_on_the_results": {"notes": ["Through its 8 Se, Tb shares edges with 6 Mo, and corners with 18 Mo. Through its 5 Se, Mo shares edges with 1 Tb and 5 Mo, and corners with 3 Tb and 4 Mo (Mo–Se–Mo 122 to 132°).", "The formation energy is relative to hcp Tb (taken without spin, though weak 5d moments would lower that metal by about 20 meV per atom in r²SCAN with 4f frozen), bcc Mo and trigonal Se.", "The relaxed crystal is itself among the listed phases, one from the Materials Project, and the Materials Project or the COD lists a sample in its space group.", "No lower state came from starting with parallel spins.", "Its Fermi level lies about 0.2 eV below a gap of about 0.9 eV, with 1 hole between them for every 15 atoms."]}, "run_times": {"relaxation_and_ground_state": ["The learned potential PET-OMat, first guess at the structure, which DFT may not use (15 atoms): 8 s on 4 vCPUs (AMD EPYC).", "Our DFT code, r²SCAN single point, 2 runs (15 atoms): 13 s (108 k-points, light settings) and 19 s (32 k-points, spin-polarised) on 4 vCPUs (AMD EPYC).", "Our DFT code, r²SCAN single point, 3 runs (15 atoms): from 8 s (108 k-points, spin-polarised, light settings) to 19 s (320 k-points) on 16 vCPUs (AMD EPYC), summing to 36 s.", "Our DFT code, r²SCAN relaxation (15 atoms, 128 k-points, 6 steps): 17 s on 16 vCPUs (AMD EPYC).", "Our DFT code, r²SCAN single point with band energies (15 atoms, 128 k-points, bands at 136 k-points): 24 s on 16 vCPUs (AMD EPYC).", "Together these used 23 vCPU-minutes."]}}